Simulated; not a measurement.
{"formula": "SrZrN2", "space_group": "I4_1/amd", "property": "Bader charges", "method": {"name": "r²SCAN, with Bader's analysis of the density", "program": "our DFT code", "known_error": "In our tests on over 100 crystals, our DFT code's and VASP's mean charges of an element differed by 0.01 e in the median, and by about 0.3 e at most, in perchlorates, where our DFT code's match a calculation with all the electrons."}, "notes": ["A Bader charge is not an oxidation state: in a salt it's usually smaller, and in an alloy it also counts how the atoms share the space.", "Our own script averages the atoms' charges, and gives any maximum of the density on a bond between two like atoms of a non-metal or metalloid to those atoms."], "caution": "The crystal's structure or ground state is in some doubt; see the notes after the results.", "structure": {"origin_choice": 2, "cell": {"a": 4.9, "c": 9.833}, "sites": [["Sr", "4a", 0, 0.75, 0.125], ["Zr", "4b", 0, 0.25, 0.375], ["N", "8e", 0, 0.25, 0.1536]], "relaxed_in": "r²SCAN", "starting_structure": "a guess, made by putting other elements into another crystal's structure, and relaxing or resizing it with learned potentials"}, "values": {"mean_charges_e": {"Sr": 1.41, "Zr": 2.27, "N": -1.84}, "mean_basin_volumes_Å3": {"Sr": 15.2, "Zr": 12.3, "N": 15.8}}, "ground_state": {"method": "r²SCAN", "program": "our DFT code", "energy_above_hull_meV_per_atom": 212, "magnetic_order": "none"}, "notes_on_the_results": {"notes": ["The remaining notes are on the crystal's structure and ground state.", "The crystal lies 212 meV per atom above another structure of this formula, one from the Materials Project in space group P4/nmm.", "Another structure of this formula, one from the Materials Project in space group R-3m, lies 208 meV per atom below the crystal.", "In r²SCAN, a gap as narrow as this crystal's is often half the real one, or less."]}, "run_times": {"this_property": ["Our DFT code, r²SCAN single point with Bader charges (8 atoms, 400 k-points): 8 s on 4 vCPUs (AMD EPYC)."]}}